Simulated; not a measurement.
{"formula": "SrAuZn2Si", "space_group": "I4mm", "property": "Bader charges", "method": {"name": "r²SCAN, with Bader's analysis of the density", "program": "our DFT code", "known_error": "In our tests on over 100 crystals, our DFT code's and VASP's mean charges of an element differed by 0.01 e in the median, and by about 0.3 e at most, in perchlorates, where our DFT code's match a calculation with all the electrons."}, "notes": ["A Bader charge is not an oxidation state: in a salt it's usually smaller, and in an alloy it also counts how the atoms share the space.", "Our own script averages the atoms' charges, and gives any maximum of the density on a bond between two like atoms of a non-metal or metalloid to those atoms.", "Electrons between the atoms, as in an electride, count as an atom's unless the density has a maximum there.", "The values leave out spin–orbit coupling."], "structure": {"cell": {"a": 4.265, "c": 10.922}, "sites": [["Sr", "2a", 0, 0, 0], ["Au", "2a", 0, 0, 0.3876], ["Zn", "4b", 0, 0.5, 0.2416], ["Si", "2a", 0, 0, 0.6177]], "relaxed_in": "r²SCAN", "starting_structure": "a calculated one from the Open Quantum Materials Database"}, "values": {"mean_charges_e": {"Sr": 1.41, "Au": -1.18, "Zn": 0.18, "Si": -0.57}, "mean_basin_volumes_Å3": {"Sr": 18.1, "Au": 27.4, "Zn": 16.0, "Si": 21.7}}, "ground_state": {"method": "r²SCAN", "program": "our DFT code", "energy_above_hull_meV_per_atom": 2, "magnetic_order": "none"}, "run_times": {"this_property": ["Our DFT code, r²SCAN single point with Bader charges (5 atoms, 864 k-points): 15 s on 4 vCPUs (AMD EPYC)."]}}